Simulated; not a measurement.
{"formula": "In2Se3", "space_group": "Cc", "property": "point defect", "of": {"defect": "O on Se's site", "site": ["Se", "4a", 0.138, 0.2669, 0.8956]}, "method": {"name": "r²SCAN+rVV10 supercell at one k-point, searched from several starting structures in PBEsol, corrected for its size, and set against HSE06's band edges", "program": "VASP 6.6.1, with our DFT code for the band edges and the permittivity, and pydefect 0.10.1 for the correction"}, "notes": ["Charges from +2 to −2 were calculated, in a supercell of 50 atoms whose images lie 11.6 Å apart. There, at one mean-value k-point, away from Γ, VASP relaxed 20 defect structures with PBEsol, and then, with r²SCAN+rVV10, the best at each charge that the defect held. A relaxation stops, often at its first step in the second functional, once it is predicted to gain under 4 meV more in the first or 8 meV in the second, and that gain is counted. One that runs out of steps may have up to 50 meV left. The size correction (after Kumagai and Oba) uses a static permittivity of 9.7 to 13.5 by axis. Of three sites it is on the one that is lowest at a charge of 0, by 0.03 and 0.23 eV in PBEsol. Its other charges were started only there, and on another site its levels may differ.", "O₂ is taken as no richer than at 1000 K and 1 bar, and all else is at 0 K."], "caution": "Some of these results are doubtful; see the notes after them.", "values": {"host_band_gap_eV": 1.48, "stable_charges": [0], "transition_levels": [], "formation_energy_with_fermi_level_at_valence_band_top_eV": {"0": 0.95, "-1": 3.06}, "formation_energy_with_fermi_level_in_mid_gap_eV": 0.95, "growth_for_these_energies": {"favours_the_defect": "most", "chemical_potentials_from_elements_at_0_K_eV": {"O": -2.78, "Se": -0.71}, "in_equilibrium_with": ["solid In₂O₃ from the Materials Project"]}}, "structure": {"cell": {"a": 7.093, "b": 12.275, "c": 7.077, "beta": 109.23}, "sites": [["In", "4a", 0, 0.0847, 0], ["In", "4a", 0.0281, 0.2558, 0.5036], ["Se", "4a", 0.1249, 0.4243, 0.3517], ["Se", "4a", 0.138, 0.2669, 0.8956], ["Se", "4a", 0.1781, 0.0801, 0.3912]], "relaxed_in": "r²SCAN+rVV10", "starting_structure": "a calculated one from the Alexandria database"}, "ground_state": {"method": "r²SCAN+rVV10", "program": "our DFT code", "energy_above_hull_meV_per_atom": 9, "magnetic_order": "none"}, "repeats": [{"of": "the study of a defect", "report": ["With r²SCAN+rVV10, our DFT code recomputed the charge states that are stable or nearly so, on VASP's structures, with its own PAW files and elemental energies. The conditions of growth, the permittivity and HSE06's shift of the band edges weren't recomputed. Our DFT code's orbitals weren't examined, so VASP's runs decide which states count, and which of them move with a band edge. VASP's values are in brackets. Counting from the valence-band top, it has no level in the gap. The defect's formation energy in mid-gap is 1.02 eV (0.95 eV).", "VASP finds no donor level, and the states that our DFT code repeated give none. VASP finds no acceptor level, and the states that our DFT code repeated give none."], "run_times": {"this_calculation": ["Our DFT code, r²SCAN+rVV10 single point, 2 runs (50 atoms, 1 k-point): 43 to 48 s each on 4 vCPUs (Intel Xeon).", "Our DFT code, r²SCAN+rVV10 single point with band energies, 2 runs (10 atoms, 4×4×4 k-mesh): 29 s (bands at 4 k-points) and 40 s (bands at 26 k-points) on 4 vCPUs (Intel Xeon).", "Together these used 11 vCPU-minutes."]}}], "notes_on_the_results": {"notes": ["Aligned by the mean electrostatic potential, HSE06's valence-band top lies 0.29 eV below r²SCAN+rVV10's, and its conduction-band bottom 0.19 eV above r²SCAN+rVV10's, whose gap is 1.00 eV with the supercell's settings. Unless it is said below, a deep level stays put while those edges move, so its depth changes by that edge's shift.", "The defect is neutral at every Fermi level, with no level in the gap.", "At a charge of 0, it has 3 In at 2.15 Å, where Se had 3 In at 2.63 Å, and lies 0.8 Å off the site.", "With the Fermi level at the valence-band top, the formation energy is 2.49 eV at a charge of +2 and 4.95 eV at −2. By these runs those charges are never stable, and in a larger cell the defect may not keep them.", "At a charge of −1, where it isn't stable, the last carriers may be the band's own, which only so small a cell holds near the defect. An electron that might trap itself beside it wasn't sought. Only the nearest neighbours are listed, so longer bonds may be left out.", "The remaining notes are on the crystal's structure and ground state.", "The crystal lies 9 meV per atom above another structure of this formula, one built by analogy with a form of In₂S₃, in space group I4_1/amd.", "At its size, the gap in r²SCAN+rVV10 is typically 20 to 40% too narrow, by our tests, and can be under half the real one."], "on_the_method": {"known_error": "This sort of defect wasn't checked systematically, but donors' levels deeper than 0.1 eV were 0.4 eV from measured ones on average, and anion vacancies' 0.6 eV; formation energies were 0.5 eV off for Schottky and Frenkel pairs, nearly all in halides, and a like calculation of neutral oxygen vacancies was 0.8 eV off."}}, "run_times": {"this_property": ["Our DFT code, r²SCAN single point, 2 runs (10 atoms): 14 s (36 k-points) and 36 s (135 k-points) on 4 vCPUs (AMD EPYC).", "Our DFT code, r²SCAN single point with band energies, 2 runs (10 atoms, 36 k-points): 15 s (bands at 5 k-points) and 38 s (bands at 64 k-points) on 4 vCPUs (AMD EPYC).", "Our DFT code, HSE06 single point (10 atoms, 4×4×4 k-mesh): 2.8 min on 16 vCPUs (AMD EPYC).", "Our DFT code, r²SCAN single point with band energies (10 atoms, 4×4×4 k-mesh, bands at 4 k-points): 24 s on 4 vCPUs (AMD EPYC).", "Our DFT code, r²SCAN DFPT Γ-point phonons, permittivity and Born charges with their ground state (10 atoms, 100 k-points, further k-points of its own for the field's response): 2.2 min on 16 vCPUs (AMD EPYC).", "pydefect, finite-size charge corrections, 19 runs: 1 to 4 s each on 4 vCPUs (AMD EPYC), summing to 40 s.", "Its runs, timed or not, include those on the perfect crystal, and any on an element, but not those behind its hull of competing phases."]}}